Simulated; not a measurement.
{"series": "ZnO with n Na on cation sites and n Sc on cation sites, in a cell of 48 formula units, stress-free", "what_changes": "the number n", "about": "These values are gathered from the members' own records, and the series may have further members that aren't given here. A pair of members is compared in the methods that have both. The methods disagree on it if two put it in opposite orders, each by more than any stated margin, and it's otherwise too close to tell if one is within that margin. Signs are counted likewise. A percentage is null where the mean size is within the margin. Agreement between methods doesn't show that they're right.", "quantities": [{"quantity": "the rock salt phase's energy over the wurtzite phase's, in meV per formula unit", "methods_and_checks": ["DFT, from structures that the learned potential PET-MAD proposed. Each semilocal functional has its own relaxations, and any other method is a single point on those of r²SCAN+rVV10. Rock salt's cations are always quasi-random. The nearest checks against measurements follow, for r²SCAN+rVV10. The dopant's share past which rock salt is lower than wurtzite, against where it first appears in films: 33% off on 4 values (mark 25%). This missed our marks. It's 49% against 35 to 40% in AlScN, 37% against 58% in ZnMgO, and 19% against 30% in AlCrN."], "members": [{"member": "n = 0 (Zn48O48)", "r²SCAN+rVV10": 151.7, "r²SCAN": 205.9, "PBEsol": 224.2, "LDA": 216.7, "HSE06": 263.4, "RPA@r²SCAN": 161.8}, {"member": "n = 2 (Zn44Na2Sc2O48)", "r²SCAN+rVV10": 92.9, "r²SCAN": 146.8, "PBEsol": 165.1, "LDA": 150.4, "HSE06": 204.0}, {"member": "n = 4 (Zn40Na4Sc4O48)", "r²SCAN+rVV10": 22.1, "r²SCAN": 75.5, "PBEsol": 95.0, "LDA": 73.2, "HSE06": 131.4}, {"member": "n = 12 (Zn24Na12Sc12O48)", "note": "No value, as the wurtzite phase had 9 of its 24 columns turn over."}], "agreement": {"margin": 2.0, "all methods": {"on_each_member's_sign": {"agree": 3, "disagree": 0}, "on_each_pair's_order": {"agree": 3, "disagree": 0}}, "r²SCAN against r²SCAN+rVV10": {"on_each_member's_sign": {"agree": 3, "disagree": 0}, "on_each_pair's_order": {"agree": 3, "disagree": 0}, "mean_difference": 53.8, "mean_absolute_difference_as_percent_of_the_mean_size": 60.6, "mean_absolute_difference_in_changes_between_members_as_percent_of_their_mean_size": 0.6}, "PBEsol against r²SCAN+rVV10": {"on_each_member's_sign": {"agree": 3, "disagree": 0}, "on_each_pair's_order": {"agree": 3, "disagree": 0}, "mean_difference": 72.5, "mean_absolute_difference_as_percent_of_the_mean_size": 81.6, "mean_absolute_difference_in_changes_between_members_as_percent_of_their_mean_size": 0.5}, "LDA against r²SCAN+rVV10": {"on_each_member's_sign": {"agree": 3, "disagree": 0}, "on_each_pair's_order": {"agree": 3, "disagree": 0}, "mean_difference": 57.9, "mean_absolute_difference_as_percent_of_the_mean_size": 65.1, "mean_absolute_difference_in_changes_between_members_as_percent_of_their_mean_size": 10.7}, "HSE06 against r²SCAN+rVV10": {"on_each_member's_sign": {"agree": 3, "disagree": 0}, "on_each_pair's_order": {"agree": 3, "disagree": 0}, "mean_difference": 111.0, "mean_absolute_difference_as_percent_of_the_mean_size": 124.5, "mean_absolute_difference_in_changes_between_members_as_percent_of_their_mean_size": 1.9}}}, {"quantity": "the wurtzite phase's gap, in eV", "methods_and_checks": ["DFT, from structures that the learned potential PET-MAD proposed. Each semilocal functional has its own relaxations, and any other method is a single point on those of r²SCAN+rVV10. The gap counts a defect's level. The nearest checks against measurements follow. The HSE06 gap, against AlScN, AlBN, AlYN and ZnMgO films: 12% off on 13 values (mark 10%); the changes are 39% off; 7 of 8 go the right way. This missed our marks."], "members": [{"member": "n = 0 (Zn48O48)", "r²SCAN+rVV10": 1.21, "r²SCAN": 1.26, "PBEsol": 0.72, "LDA": 0.81, "HSE06": 2.57, "G₀W₀@r²SCAN": 3.09}, {"member": "n = 2 (Zn44Na2Sc2O48)", "r²SCAN+rVV10": 1.35, "r²SCAN": 1.39, "PBEsol": 0.87, "LDA": 0.96, "HSE06": 2.67}, {"member": "n = 4 (Zn40Na4Sc4O48)", "r²SCAN+rVV10": 1.37, "r²SCAN": 1.41, "PBEsol": 0.9, "LDA": 0.98, "HSE06": 2.65}, {"member": "n = 12 (Zn24Na12Sc12O48)", "note": "No value, as the wurtzite phase had 9 of its 24 columns turn over."}], "agreement": {"margin": 0.03, "all methods": {"on_each_member's_sign": {"agree": 3, "disagree": 0}, "on_each_pair's_order": {"agree": 2, "disagree": 0, "too_close_to_tell": 1}}, "r²SCAN against r²SCAN+rVV10": {"on_each_member's_sign": {"agree": 3, "disagree": 0}, "on_each_pair's_order": {"agree": 2, "disagree": 0, "too_close_to_tell": 1}, "mean_difference": 0.0433, "mean_absolute_difference_as_percent_of_the_mean_size": 3.3, "mean_absolute_difference_in_changes_between_members_as_percent_of_their_mean_size": 6.3}, "PBEsol against r²SCAN+rVV10": {"on_each_member's_sign": {"agree": 3, "disagree": 0}, "on_each_pair's_order": {"agree": 2, "disagree": 0, "too_close_to_tell": 1}, "mean_difference": -0.48, "mean_absolute_difference_as_percent_of_the_mean_size": 36.6, "mean_absolute_difference_in_changes_between_members_as_percent_of_their_mean_size": 12.5}, "LDA against r²SCAN+rVV10": {"on_each_member's_sign": {"agree": 3, "disagree": 0}, "on_each_pair's_order": {"agree": 2, "disagree": 0, "too_close_to_tell": 1}, "mean_difference": -0.393, "mean_absolute_difference_as_percent_of_the_mean_size": 30.0, "mean_absolute_difference_in_changes_between_members_as_percent_of_their_mean_size": 6.2}, "HSE06 against r²SCAN+rVV10": {"on_each_member's_sign": {"agree": 3, "disagree": 0}, "on_each_pair's_order": {"agree": 2, "disagree": 0, "too_close_to_tell": 1}, "mean_difference": 1.32, "mean_absolute_difference_as_percent_of_the_mean_size": 100.8, "mean_absolute_difference_in_changes_between_members_as_percent_of_their_mean_size": 50.0}}}, {"quantity": "the barrier to uniform reversal by the layered hexagonal structure, in meV per formula unit", "methods_and_checks": ["DFT, from structures that the learned potential PET-MAD proposed. Each semilocal functional has its own relaxations, and any other method is a single point on those of r²SCAN+rVV10. A barrier is its top over the starting state, so it leaves out the larger climb from any lower structure on the way. Barriers have no measured values. The nearest checks against measurements follow, for r²SCAN+rVV10. The steepest slope of a uniform reversal's energy against its polarisation, in stress-free cells, against alloy films' coercive fields: 4.0 times as large on 9 values (mark 50%). This missed our marks. In clamped AlScN it's 6 times. Films switch by nuclei and moving walls. That slope's relative changes, against those of coercive fields: the changes are 39% off; 12 of 14 go the right way. This met our marks."], "members": [{"member": "n = 0 (Zn48O48)", "r²SCAN+rVV10": 107.6, "r²SCAN": 118.8, "PBEsol": 121.7, "LDA": 124.4, "HSE06": 131.2, "RPA@r²SCAN": 106.7}, {"member": "n = 2 (Zn44Na2Sc2O48)", "r²SCAN+rVV10": 78.2, "r²SCAN": 89.9, "PBEsol": 94.0, "LDA": 92.7, "HSE06": 102.6}, {"member": "n = 4 (Zn40Na4Sc4O48)", "r²SCAN+rVV10": 48.7, "r²SCAN": 59.8, "PBEsol": 64.1, "LDA": 60.2, "HSE06": 71.0}, {"member": "n = 12 (Zn24Na12Sc12O48)", "note": "No value, as the wurtzite phase had 9 of its 24 columns turn over."}], "agreement": {"margin": 2.0, "all methods": {"on_each_member's_sign": {"agree": 3, "disagree": 0}, "on_each_pair's_order": {"agree": 3, "disagree": 0}}, "r²SCAN against r²SCAN+rVV10": {"on_each_member's_sign": {"agree": 3, "disagree": 0}, "on_each_pair's_order": {"agree": 3, "disagree": 0}, "mean_difference": 11.3, "mean_absolute_difference_as_percent_of_the_mean_size": 14.5, "mean_absolute_difference_in_changes_between_members_as_percent_of_their_mean_size": 1.0}, "PBEsol against r²SCAN+rVV10": {"on_each_member's_sign": {"agree": 3, "disagree": 0}, "on_each_pair's_order": {"agree": 3, "disagree": 0}, "mean_difference": 15.1, "mean_absolute_difference_as_percent_of_the_mean_size": 19.3, "mean_absolute_difference_in_changes_between_members_as_percent_of_their_mean_size": 2.9}, "LDA against r²SCAN+rVV10": {"on_each_member's_sign": {"agree": 3, "disagree": 0}, "on_each_pair's_order": {"agree": 3, "disagree": 0}, "mean_difference": 14.3, "mean_absolute_difference_as_percent_of_the_mean_size": 18.3, "mean_absolute_difference_in_changes_between_members_as_percent_of_their_mean_size": 9.0}, "HSE06 against r²SCAN+rVV10": {"on_each_member's_sign": {"agree": 3, "disagree": 0}, "on_each_pair's_order": {"agree": 3, "disagree": 0}, "mean_difference": 23.4, "mean_absolute_difference_as_percent_of_the_mean_size": 30.0, "mean_absolute_difference_in_changes_between_members_as_percent_of_their_mean_size": 3.6}}}, {"quantity": "the barrier on the lowest free path found, in meV per formula unit", "methods_and_checks": ["DFT, from structures that the learned potential PET-MAD proposed. Each semilocal functional has its own relaxations, and any other method is a single point on those of r²SCAN+rVV10. A barrier is its top over the starting state, so it leaves out the larger climb from any lower structure on the way. On a free path the rows of atoms needn't reverse in step, so its barrier depends on the cell's size. The main method is r²SCAN+rVV10. The other methods have only the saddle that is highest in the main one. Barriers have no measured values. The nearest checks against measurements follow, for r²SCAN+rVV10. The steepest slope of a uniform reversal's energy against its polarisation, in stress-free cells, against alloy films' coercive fields: 4.0 times as large on 9 values (mark 50%). This missed our marks. In clamped AlScN it's 6 times. Films switch by nuclei and moving walls. That slope's relative changes, against those of coercive fields: the changes are 39% off; 12 of 14 go the right way. This met our marks."], "members": [{"member": "n = 0 (Zn48O48)", "r²SCAN+rVV10": 66.9, "r²SCAN": 61.9, "PBEsol": 59.8, "LDA": 67.2, "HSE06": 55.7}, {"member": "n = 2 (Zn44Na2Sc2O48)", "r²SCAN+rVV10": 61.1, "r²SCAN": 57.0, "PBEsol": 55.2, "LDA": 61.9, "HSE06": 52.5}, {"member": "n = 4 (Zn40Na4Sc4O48)", "note": "Its rows are in step at its top. Its own record lists a doubt. In PBEsol and LDA no saddle was found near the free path's top, so it has no value there.", "r²SCAN+rVV10": 45.7, "r²SCAN": 57.3, "HSE06": 69.7}, {"member": "n = 12 (Zn24Na12Sc12O48)", "note": "No value, as the wurtzite phase had 9 of its 24 columns turn over."}], "agreement": {"margin": 2.0, "all methods": {"on_each_member's_sign": {"agree": 3, "disagree": 0}, "on_each_pair's_order": {"agree": 1, "disagree": 2}}, "r²SCAN against r²SCAN+rVV10": {"on_each_member's_sign": {"agree": 3, "disagree": 0}, "on_each_pair's_order": {"agree": 2, "disagree": 0, "too_close_to_tell": 1}, "mean_difference": 0.833, "mean_absolute_difference_as_percent_of_the_mean_size": 11.9, "mean_absolute_difference_in_changes_between_members_as_percent_of_their_mean_size": 78.3}, "HSE06 against r²SCAN+rVV10": {"on_each_member's_sign": {"agree": 3, "disagree": 0}, "on_each_pair's_order": {"agree": 1, "disagree": 2}, "mean_difference": 1.4, "mean_absolute_difference_as_percent_of_the_mean_size": 25.2, "mean_absolute_difference_in_changes_between_members_as_percent_of_their_mean_size": 166.0}, "PBEsol against r²SCAN+rVV10": {"on_each_member's_sign": {"agree": 2, "disagree": 0}, "on_each_pair's_order": {"agree": 1, "disagree": 0}, "mean_difference": -6.5, "mean_absolute_difference_as_percent_of_the_mean_size": 10.2, "mean_absolute_difference_in_changes_between_members_as_percent_of_their_mean_size": 20.7}, "LDA against r²SCAN+rVV10": {"on_each_member's_sign": {"agree": 2, "disagree": 0}, "on_each_pair's_order": {"agree": 1, "disagree": 0}, "mean_difference": 0.55, "mean_absolute_difference_as_percent_of_the_mean_size": 0.9, "mean_absolute_difference_in_changes_between_members_as_percent_of_their_mean_size": 8.6}}}, {"quantity": "the polarisation that reverses by the layered hexagonal structure, in μC/cm²", "methods_and_checks": ["DFT, from structures that the learned potential PET-MAD proposed. Each semilocal functional has its own relaxations, and any other method is a single point on those of r²SCAN+rVV10. The nearest checks against measurements follow, for r²SCAN+rVV10. The polarisation, against the remanent one of AlScN, AlBN, AlYN, AlGdN, GaScN and ZnMgO films: 7% off on 15 values (mark 10%); the changes are 37% off; 6 of 6 go the right way. This met our marks."], "members": [{"member": "n = 0 (Zn48O48)", "r²SCAN+rVV10": 85.4, "r²SCAN": 84.9, "PBEsol": 85.6, "LDA": 88.3}, {"member": "n = 2 (Zn44Na2Sc2O48)", "r²SCAN+rVV10": 82.8, "r²SCAN": 82.4, "PBEsol": 83.3, "LDA": 85.8}, {"member": "n = 4 (Zn40Na4Sc4O48)", "r²SCAN+rVV10": 75.7, "r²SCAN": 75.9, "PBEsol": 78.7, "LDA": 78.8}, {"member": "n = 12 (Zn24Na12Sc12O48)", "note": "No value, as the wurtzite phase had 9 of its 24 columns turn over."}], "agreement": {"margin": 0.3, "all methods": {"on_each_member's_sign": {"agree": 3, "disagree": 0}, "on_each_pair's_order": {"agree": 3, "disagree": 0}}, "r²SCAN against r²SCAN+rVV10": {"on_each_member's_sign": {"agree": 3, "disagree": 0}, "on_each_pair's_order": {"agree": 3, "disagree": 0}, "mean_difference": -0.233, "mean_absolute_difference_as_percent_of_the_mean_size": 0.5, "mean_absolute_difference_in_changes_between_members_as_percent_of_their_mean_size": 7.2}, "PBEsol against r²SCAN+rVV10": {"on_each_member's_sign": {"agree": 3, "disagree": 0}, "on_each_pair's_order": {"agree": 3, "disagree": 0}, "mean_difference": 1.23, "mean_absolute_difference_as_percent_of_the_mean_size": 1.5, "mean_absolute_difference_in_changes_between_members_as_percent_of_their_mean_size": 28.9}, "LDA against r²SCAN+rVV10": {"on_each_member's_sign": {"agree": 3, "disagree": 0}, "on_each_pair's_order": {"agree": 3, "disagree": 0}, "mean_difference": 3.0, "mean_absolute_difference_as_percent_of_the_mean_size": 3.7, "mean_absolute_difference_in_changes_between_members_as_percent_of_their_mean_size": 2.1}}}]}